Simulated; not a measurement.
{"formula": "SrSc2O4", "space_group": "Pnma", "property": "point defect", "of": {"defect": "Sc vacancy", "site": ["Sc", "4c", 0.0697, 0.25, 0.39]}, "method": {"name": "HSE06 supercell at one k-point, with the atoms held where r²SCAN left them after a search in PBEsol, and corrected for its size", "program": "VASP 6.6.1, with our DFT code for the band gap and the permittivities, and pydefect 0.10.1 for the correction", "known_error": "This sort of defect wasn't checked systematically, but donors' levels deeper than 0.1 eV were 0.3 eV from measured ones on average, and anion vacancies' 0.5 eV; it binds localised holes less deeply than our study in r²SCAN, by up to 2 eV in the widest gaps."}, "notes": ["VASP then ran HSE06 on six of the defect's structures and on the perfect cell, with the atoms held. Those are the states that were stable in r²SCAN or might become so, and the hybrid hasn't tested any other charge. The valence-band top is the perfect cell's highest level, moved by r²SCAN's step from its k-point to the true top, and the gap of 5.2 eV is HSE06's by our DFT code.", "At a charge of −1 or above, the vacancy's holes can bond the anions around it in many ways. So further starting structures brought those anions together, or moved one towards the empty site. The most promising new structures, if any, were also relaxed in r²SCAN, and count where it finds them clearly lower. A still lower one isn't ruled out.", "Only the nearest neighbours are listed, so longer bonds may be left out.", "The remaining notes are on the crystal's structure and ground state.", "The gap in r²SCAN is typically 20 to 30% too narrow, by our tests."], "caution": "Some of these results are doubtful; see the notes after them.", "structure": {"cell": {"a": 9.696, "b": 3.186, "c": 11.295}, "sites": [["Sr", "4c", 0.2447, 0.25, 0.1537], ["Sc", "4c", 0.0697, 0.25, 0.39], ["Sc", "4c", 0.0787, 0.25, 0.8939], ["O", "4c", 0.0745, 0.25, 0.5737], ["O", "4c", 0.2925, 0.25, 0.8403], ["O", "4c", 0.3835, 0.25, 0.5205], ["O", "4c", 0.4782, 0.25, 0.2834]], "relaxed_in": "r²SCAN", "starting_structure": "a calculated one from the Alexandria database"}, "values": {"host_band_gap_eV": 5.15, "stable_charges": [1, -1, -2, -3], "further_charges_may_be_stable": true, "transition_levels": [{"charges": "+1/-1", "above_valence_band_eV": 1.11, "below_conduction_band_eV": 4.04}, {"charges": "-1/-2", "above_valence_band_eV": 1.27, "below_conduction_band_eV": 3.88}, {"charges": "-2/-3", "above_valence_band_eV": 1.71, "below_conduction_band_eV": 3.45}]}, "ground_state": {"method": "r²SCAN", "program": "our DFT code", "energy_above_hull_meV_per_atom": 0, "magnetic_order": "none"}, "notes_on_the_results": {"notes": ["Charges from +1 to −3 were calculated, in a supercell of 84 atoms whose images lie 9.6 Å apart. There, at one mean-value k-point, away from Γ, VASP relaxed 43 defect structures with PBEsol, and then, with r²SCAN, the best at each charge that the defect held. A relaxation stops, often at its first step in the second functional, once it is predicted to gain under 4 meV more in the first or 8 meV in the second, and that gain is counted. One that runs out of steps may have up to 50 meV left. The size correction (after Kumagai and Oba) uses a static permittivity of 16 to 21 by axis. Of two sites it is on the one that is lowest at a charge of −3, by 0.89 eV in PBEsol. Its other charges were started only there, and on another site its levels may differ.", "As the Fermi level rises through the gap, the defect's charge goes from +1 to −1, then −2, then −3. (+1/−1) lies 1.11 eV above the valence-band top and 4.04 eV below the conduction-band bottom. It takes more than one electron at once (negative U), and there the charge 0 lies 0.35 eV higher. (−1/−2) lies 1.27 eV above the valence-band top and 3.88 eV below the conduction-band bottom. (−2/−3) lies 1.71 eV above the valence-band top and 3.45 eV below the conduction-band bottom.", "Counting from the valence-band top, the study from r²SCAN's energies, in the same gap, has (+1/−2) unsettled at 0.94 eV; (−2/−3) at 1.97 eV. That study's energy at a charge of −2 isn't plain r²SCAN's, whose self-interaction tends to spread a carrier. The trapped hole's energy is taken from its orbital, as calculated in the same structure without that carrier.", "At a charge of −3, its 6 nearest O (at first 2.08 to 2.16 Å away) move about 0.25 Å outwards. At a charge of −2, with one unpaired electron and 75% of the atoms' spin on one O, its 6 nearest O (at first 2.08 to 2.16 Å away) move about 0.25 Å outwards. At a charge of −1, its 6 nearest O (at first 2.08 to 2.16 Å away) move by up to 0.4 Å outwards and 0.5 Å inwards, and two O have formed a bond of 1.52 Å. At a charge of +1, one O atom nearby moves 1.9 Å, into the empty site, and then has 2 O at 1.49 Å.", "At a charge of 0, HSE06 leaves a force of 1.3 eV/Å, net of any in the perfect cell, on an atom of a localised state that misses being stable by 0.35 eV, so that state might gain up to some tenths of an eV by relaxing. With self-interaction taken out, the study in r²SCAN traps a hole 1.97 eV from the valence-band top, at a charge of −2. Methods can differ by half an eV or more on such a carrier, even on one structure.", "The study in r²SCAN has these doubts, which the hybrid hasn't tested. With the Fermi level at the conduction-band bottom, Sr on Sc's site and a distant vacancy of Sr together cost 0.6 eV less, so there this vacancy may turn into such a pair.", "HSE06 often makes so wide a gap too narrow, by a few tenths of an eV or, in the widest, by over 2 eV, so levels may lie further from one edge or both than is given, and one just inside the true gap may be missed.", "The remaining notes are on the crystal's structure and ground state.", "Only estimates put some other structures of this formula higher, so one may still be lower. They rest partly on a stored DFT result in ABINIT's r²SCAN, shifted by a fit to the scale of our DFT code's r²SCAN, and partly on a structure that a learned potential relaxed, and DFT didn't."]}, "run_times": {"this_property": ["Our DFT code, r²SCAN single point (28 atoms, 24 k-points): 12 s on 4 vCPUs (AMD EPYC).", "Our DFT code, HSE06 single point with band energies (28 atoms, 24 k-points, bands at 1 k-point): 1.9 min on 16 vCPUs (AMD EPYC).", "Our DFT code, r²SCAN single point with band energies (28 atoms, 81 k-points, bands at 4 k-points): 7 s on 16 vCPUs (AMD EPYC).", "Our DFT code, r²SCAN DFPT Γ-point phonons, permittivity and Born charges with their ground state (28 atoms, 24 k-points, further k-points of its own for the field's response): 60 s on 16 vCPUs (AMD EPYC).", "pydefect, finite-size charge corrections, 56 runs: 2 to 7 s each on 4 vCPUs, summing to 2.6 min.", "Its runs, timed or not, include those on the perfect crystal, and the semilocal search for the defect's structures."]}}